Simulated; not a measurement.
{"formula": "Ti4ZnAl4", "space_group": "I4/mmm", "property": "Bader charges", "method": {"name": "r²SCAN, with Bader's analysis of an all-electron density by linearised augmented plane waves (LAPW), on the structure that was relaxed by PAW", "program": "The DFT code, after a first analysis in the DFT code", "known_error": "LAPW is used since a first analysis by PAW showed a very flat density between the atoms. There a small change of the density can create, remove or multiply the electrons outside the atoms, and the DFT code warns that even a small error or strain can change an atom's charge by over 1 e. We give no figure for LAPW's own error, and these values are for one functional, one volume and one k-mesh, and for its default basis. A larger basis can still change or remove a faint maximum."}, "notes": ["A Bader charge is not an oxidation state: in a salt it's usually smaller, and in an alloy it also counts how the atoms share the space.", "Our own script averages the atoms' charges, and gives any maximum of the density on a bond between two like atoms of a non-metal or metalloid to those atoms.", "Electrons between the atoms, as in an electride, count as an atom's unless the density has a maximum there."], "caution": "The crystal's structure or ground state is in some doubt; see the notes after the results.", "values": {"mean_charges_e": {"Ti": 0.7, "Zn": -1.03, "Al": -0.4}, "mean_basin_volumes_Å3": {"Ti": 13.4, "Zn": 19.0, "Al": 17.4}, "electrons_outside_the_atoms_per_formula_unit": 0.15}, "structure": {"cell": {"a": 8.671, "c": 3.8}, "sites": [["Ti", "8i", 0.325, 0, 0], ["Zn", "2a", 0, 0, 0], ["Al", "8h", 0.3323, 0.3323, 0]], "relaxed_in": "r²SCAN", "starting_structure": "a calculated one from the Alexandria database"}, "ground_state": {"method": "r²SCAN", "program": "dft", "energy_above_hull_meV_per_atom": 64, "magnetic_order": "antiferromagnetic", "kind_of_order_is_decided_in_this_method": false}, "notes_on_the_results": {"notes": ["The density has maxima away from the nuclei, whose 0.15 electrons per formula unit belong to no atom.", "Those maxima are faint: on the way to a nearby nucleus the density falls by at most 0.23%. The charges of a formula unit's atoms add up to the electrons outside the atoms, and so depend on them too.", "A run by PAW on the same build, with a cutoff of 700 eV, has 0.14 electrons per formula unit outside the atoms, and the same charges within 0.01 e.", "The LAPW run was spin-polarised, and its cell of 18 atoms ended with an absolute magnetisation of 2.25 μB, for the first analysis's 2.17. Its warning lost_moment compares with the moments that it began with.", "The remaining notes are on the crystal's structure and ground state.", "The magnetic order is undecided, since the lowest states are too close to rank with confidence. DFT often gives a metal weak moments that the real one lacks, so this one's may not be real."]}, "run_times": {"this_property": ["r²SCAN single point with Bader charges (18 atoms, 324 k-points, spin-polarised): 37 s on 16 vCPUs (AMD EPYC).", "r²SCAN all-electron LAPW single point with Bader charges (18 atoms, 324 k-points, spin-polarised): 13 min on 4 vCPUs (Intel Xeon).", "r²SCAN single point with Bader charges (18 atoms, 324 k-points, spin-polarised, 700 eV cutoff): 57 s on 4 vCPUs (Intel Xeon).", "Together these used 66 vCPU-minutes."]}}